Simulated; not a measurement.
{"formula": "C13H8BrI2NO", "space_group": "P-1", "property": "band gap", "method": {"name": "HSE06, without phonons or spin–orbit coupling, but for the values that name the coupling", "program": "dft", "known_error": ""}, "notes": ["The change that spin–orbit coupling makes to the gap is from HSE06 made self-consistent with it.", "Coordinates of k are in the reciprocal axes of the conventional cell."], "structure": {"cell": {"a": 7.764, "b": 8.848, "c": 11.212, "alpha": 90.6, "beta": 101.97, "gamma": 113.77}, "sites": [["C", "2i", 0.0055, 0.0928, 0.167], ["C", "2i", 0.0392, 0.3213, 0.3515], ["C", "2i", 0.0665, 0.8481, 0.6427], ["C", "2i", 0.0817, 0.9619, 0.7364], ["C", "2i", 0.107, 0.2621, 0.1629], ["C", "2i", 0.1251, 0.3779, 0.2544], ["C", "2i", 0.2655, 0.041, 0.531], ["C", "2i", 0.3191, 0.9495, 0.3372], ["C", "2i", 0.3506, 0.0786, 0.4265], ["C", "2i", 0.4089, 0.9918, 0.2387], ["C", "2i", 0.4524, 0.7193, 0.6865], ["C", "2i", 0.466, 0.2437, 0.4136], ["C", "2i", 0.4786, 0.8444, 0.7742], ["H", "2i", -0.0062, 0.003, 0.0961], ["H", "2i", 0.0515, 0.4093, 0.4242], ["H", "2i", 0.1608, 0.0944, 0.7354], ["H", "2i", 0.1604, 0.7943, 0.4254], ["H", "2i", 0.2025, 0.5097, 0.2502], ["H", "2i", 0.3047, 0.1457, 0.5992], ["H", "2i", 0.4115, 0.8151, 0.8514], ["H", "2i", 0.4877, 0.3402, 0.4829], ["O", "2i", 0.2088, 0.7924, 0.3471], ["N", "2i", 0.1503, 0.8909, 0.5421], ["I", "2i", 0.287, 0.4719, 0.7095], ["I", "2i", 0.3705, 0.7991, 0.1123], ["Br", "2i", 0.2218, 0.335, 0.0279]], "relaxed_in": "r²SCAN+rVV10", "starting_structure": "a measured one from the Crystallography Open Database"}, "values": {"band_gap_eV": 2.76, "gap_type": "indirect", "valence_top_at": "zone-boundary point k = (0, 0.5, −0.5)", "conduction_bottom_at": "Γ", "least_direct_gap_eV": 2.79, "least_direct_gap_at": "zone-boundary point k = (0, 0.5, 0)", "band_gap_with_spin_orbit_eV": 2.73, "least_direct_gap_with_spin_orbit_eV": 2.77}, "ground_state": {"method": "r²SCAN+rVV10", "program": "dft", "energy_above_hull_meV_per_atom": 302, "band_gap_eV": 2.08, "band_gap_with_spin_orbit_eV": 2.06, "magnetic_order": "none"}, "notes_on_the_results": {"notes": ["The remaining notes are on the crystal's structure and ground state.", "Its volume ends 6% smaller than in the measured structure from which it began. The calculation leaves out thermal and zero-point expansion."]}, "run_times": {"this_property": ["HSE06 single point with band energies, 2 runs (52 atoms): 13 s (8 k-points, bands at 1 k-point) and 28 s (18 k-points, bands at 6 k-points) on 32 vCPUs (AMD EPYC).", "HSE06+SOC single point with band energies (52 atoms, 8 k-points, bands at 1 k-point): 93 s on 32 vCPUs (AMD EPYC).", "Together these used 71 vCPU-minutes."]}}